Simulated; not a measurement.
{"formula": "V2O5", "space_group": "Fdd2", "property": "electric field gradients and quadrupole couplings", "method": {"name": "r²SCAN", "program": "dft", "known_error": "In our tests on 74 crystals, 83 quadrupole couplings of various elements lay typically 10% from the measured ones, and within 25% four times in five, though small ones can be far off."}, "notes": ["The gradients are for atoms at rest. Vzz is the tensor's principal value of largest size. A coupling is the size of eQVzz/h, for the isotope's tabulated quadrupole moment Q (Stone, IAEA, INDC(NDS)-0833, 2021). A site's number counts its element's sites in the structure's order.", "The remaining notes are on the crystal's structure and ground state.", "In our tests on thirteen oxides of pentavalent V, the gap in r²SCAN was from 13% narrower than the measured one to 30% wider, and more often wider."], "caution": "Some of these results are doubtful; see the notes after them.", "structure": {"cell": {"a": 10.146, "b": 19.975, "c": 5.525}, "sites": [["V", "16b", 0.0423, 0.0802, 0], ["O", "8a", 0, 0, 0.1127], ["O", "16b", 0.1018, 0.372, 0.4539], ["O", "16b", 0.1345, 0.3213, 0.0006]], "relaxed_in": "r²SCAN", "starting_structure": "a calculated one from the Alexandria database"}, "values": {"sites": {"V": {"Vzz_1e21_V_per_m2": -2.7, "asymmetry": 0.35, "Vzz_axis": "towards a neighbouring O", "isotope": "51V", "quadrupole_coupling_size_MHz": 3.4, "highest_NQR_line_MHz": 0.718}, "O1": {"Vzz_1e21_V_per_m2": 3.53, "asymmetry": 0.01, "isotope": "17O", "quadrupole_coupling_size_MHz": 2.18, "highest_NQR_line_MHz": 0.655}, "O2": {"Vzz_1e21_V_per_m2": -3.78, "asymmetry": 0.86, "isotope": "17O", "quadrupole_coupling_size_MHz": 2.34, "highest_NQR_line_MHz": 0.633}, "O3": {"Vzz_1e21_V_per_m2": -1.37, "asymmetry": 0.26, "isotope": "17O", "quadrupole_coupling_size_MHz": 0.849, "highest_NQR_line_MHz": 0.251}}}, "measured": ["Measured on V2O5 (Pmmn): field gradient asymmetry 0.04 (for V, by nuclear magnetic resonance, on a single crystal).", "Measured on V2O5 (Pmmn): quadrupole coupling 0.805 MHz (for V, for ⁵¹V, by nuclear magnetic resonance, on a single crystal)."], "ground_state": {"method": "r²SCAN", "program": "dft", "energy_above_hull_meV_per_atom": 52, "magnetic_order": "none"}, "notes_on_the_results": {"notes": ["By Löwdin's projections, V's d orbitals hold 3.25 electrons, and dxy + dx²−y² − (dxz + dyz)/2 − dz² is −0.30, with z along the axis of Vzz. These counts move charge from anions to cations, so they compare only between sites with like neighbours, and to about 0.03 electron. A positive imbalance makes Vzz more positive, but uneven p orbitals, which aren't counted, often outweigh it.", "Where the asymmetry is near 1, Vzz's sign and axis say little.", "The remaining notes are on the crystal's structure and ground state.", "The crystal lies 52 meV per atom above another structure of this formula, one from our own calculations in space group P4/n.", "Another structure of this formula, a measured one (COD 2020756) in space group Pmmn, lies 40 meV per atom below the crystal."]}, "run_times": {"this_property": ["r²SCAN single point with electric field gradients (14 atoms, 160 k-points): 23 s on 4 vCPUs (AMD EPYC).", "r²SCAN single point (14 atoms, 160 k-points): 33 s on 4 vCPUs (AMD EPYC).", "Together these used 3.7 vCPU-minutes."]}}